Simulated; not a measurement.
{"material": "amorphous SiO₂/largely crystalline HfO₂ with an oxide layer of 50% Dy and 50% Po", "family": "dipole layers between amorphous silica and largely crystalline hafnia", "design": {"dopant": "Dy", "codopant": "Po", "share": 50}, "added_cations_1e14_per_cm2": {"Dy": 3.63, "Po": 3.63}, "method": "Learned potentials made this structure. NEP89 quenched the two films, and PET-MAD relaxed them, and then, with every mass set to 25 u, melted the middle of the stack at 5000 K, held it at 3200 K for 4.5 ps, cooled it to 1400 K in 9 ps and then to 100 K, and relaxed it. r²SCAN in our DFT code at 500 eV (PAW, Γ point, dipole correction) then relaxed it for up to 12 steps, towards 0.12 eV/Å. Atoms tagged 0 stayed where the potentials put them, and those tagged 2 moved as one body. The undoped stacks' and crystalline oxides' values were calculated beforehand in our DFT code, with the same PAW files. A threshold shift is the vacuum step of a blank, which is the same stack with a layer of HfO₂, less this stack's. The learned potential is poor for open 4f shells, so it melted Y in place of Dy, and only the DFT relaxation tells the two apart. There Dy is trivalent, with its 4f electrons held in the core, so their levels are left out of the gap.", "check_against_measurements": "This method missed its check: for six elements, differences between mean shifts were 0.32 V off, where 0.25 was allowed and predicting no change gives 0.44. That supports a large change's direction, and not its size. The other quantities are unchecked. Measured with Dy alone, in other stacks: about −0.25 V from a 1 nm cap, of which an unknown share reached the interface (Van Elshocht et al., Journal of Vacuum Science and Technology B 27, 209, 2009). No measured shift was compared for Po.", "limits": "There is no silicon channel, gate metal or fixed charge, and the layer was put at the interface by hand. The potentials have no explicit long-range electrostatics. PET-MAD's energies favour large dipoles more than r²SCAN's do, so it probably exaggerates differences between layers. The slab's free faces can set its gap. The melt's height is fixed by an assumed volume for each oxide, which the added thickness mostly repeats.", "note": "This is one small glass. Its step scatters from glass to glass by 0.6 to 1.2 V, depending on the layer, so only the mean of many is a prediction. A state's shares are as our DFT code divides it among the atoms, and another division would give other shares.", "caution": "Some of these results are doubtful; see the notes after them.", "zero_of_the_shifts": "The blank only adds HfO₂ to HfO₂, which should shift nothing, yet its vacuum step lies 0.26 ± 0.05 V from that of the stack with no layer, for an unknown cause. So the zero of these shifts is unsure by about that much, and those from the blank were mostly more negative than the measured ones.", "threshold_shift_of_all_cells_V": {"mean": -0.681, "standard_error": 0.073, "cells": 126, "mean_from_the_stack_with_no_layer": -0.402}, "r2SCAN": {"vacuum_step_hafnia_less_silica_eV": -0.671, "slab_gap_eV": 3.215, "highest_filled_state_shares": {"O": 0.94, "Si": 0.0, "Hf": 0.04, "Dy": 0.0, "Po": 0.02}, "lowest_empty_state_shares": {"O": 0.48, "Si": 0.01, "Hf": 0.03, "Dy": 0.01, "Po": 0.46}, "threshold_shift_V": -1.004, "largest_force_left_eV_per_angstrom": 0.135, "dopants": {"Dy": {"effective_coordination_number": 4.72, "oxygen_bond_angstrom": 2.206, "share_of_its_oxygens_on_Si": 0.72, "share_of_its_oxygens_on_Hf": 0.17}, "Po": {"effective_coordination_number": 4.55, "oxygen_bond_angstrom": 2.166, "share_of_its_oxygens_on_Si": 0.33, "share_of_its_oxygens_on_Hf": 0.67}}, "Si_O_Si_bridges": 39, "oxygens_on_one_Si": 19, "O_O_bonds": 0}, "structure_from_the_learned_potentials": {"cell_angstrom": [10.5, 10.5, 30.0], "elements": "O O O Si O O O Si Si Si O O O O Si O O O O O O O O O O Si Si O O O Si Si O Si O O Si O O O Si Si Si O Si O O Si O O O O O O O O Si O Si O O Si Si O Si O Si Si O Si O O O Hf O O Hf O O Hf O O O Hf O O Hf Hf Hf O O Hf Hf O O O Hf Hf O O O O O O O Hf O Hf Hf Hf O O O O O O O Hf O O Hf O O Hf O Hf O O O Hf Hf O Hf O O O O O O O O Hf Hf O O O O Dy O Dy O O Po O O O Dy Po O O O O Po O Po Dy", "tags": "1001110110101101100000101001101011100010000010100111001000101100001101112212211111121222211122112122221221111212122211112211211111112121122221211111111111111111111111", "positions_angstrom": [[4.263, 1.296, 14.272], [8.244, 7.063, 5.428], [1.873, 1.411, 7.247], [6.291, 9.186, 14.4], [4.647, 9.065, 14.239], [2.148, 6.168, 10.412], [1.326, 9.439, 7.516], [7.636, 6.354, 11.181], [10.005, 2.649, 9.899], [7.905, 9.722, 8.723], [7.91, 2.497, 13.712], [9.821, 8.393, 6.706], [0.931, 1.042, 12.491], [1.756, 4.09, 19.897], [4.308, 3.884, 6.636], [6.777, 9.6, 12.865], [6.017, 2.778, 10.019], [9.495, 9.501, 9.053], [7.973, 9.884, 5.512], [5.726, 4.216, 5.913], [7.394, 2.097, 5.78], [3.8, 10.243, 7.741], [2.077, 7.94, 16.555], [7.485, 3.846, 7.829], [7.401, 5.848, 9.625], [7.238, 3.66, 6.216], [0.405, 1.994, 6.996], [10.386, 3.276, 13.29], [9.075, 6.95, 11.392], [1.698, 5.361, 7.983], [6.384, 9.044, 11.379], [2.68, 9.256, 8.364], [3.885, 3.911, 10.861], [3.369, 9.257, 11.4], [0.885, 2.991, 10.725], [7.784, 0.582, 7.842], [1.443, 4.853, 6.452], [3.001, 4.612, 5.942], [10.05, 4.434, 18.234], [8.394, 4.509, 5.438], [8.338, 4.94, 8.687], [3.43, 1.327, 7.636], [1.965, 6.646, 8.922], [0.536, 7.417, 8.979], [0.592, 10.488, 13.714], [4.382, 4.26, 8.24], [9.2, 4.097, 9.798], [0.031, 8.687, 8.109], [7.431, 8.528, 7.684], [2.472, 9.549, 10.01], [4.894, 9.447, 10.916], [6.439, 7.431, 11.421], [0.649, 3.451, 6.359], [0.347, 5.81, 5.649], [7.237, 9.717, 10.175], [4.195, 2.248, 6.549], [9.213, 5.822, 5.964], [9.158, 5.789, 7.591], [9.384, 2.389, 14.313], [9.852, 1.128, 6.116], [2.965, 7.881, 12.074], [0.544, 5.064, 19.33], [8.248, 0.815, 6.288], [3.086, 7.684, 8.303], [8.273, 8.459, 6.269], [10.147, 2.132, 8.392], [1.012, 2.619, 12.298], [4.586, 3.289, 9.525], [3.798, 1.894, 9.109], [3.516, 10.28, 14.417], [1.227, 5.914, 13.054], [9.508, 3.35, 15.617], [9.13, 1.158, 22.297], [5.206, 9.995, 22.997], [6.86, 7.801, 14.982], [3.933, 2.852, 24.195], [5.406, 6.316, 22.685], [5.302, 9.597, 20.828], [9.458, 8.074, 21.911], [3.176, 5.876, 20.04], [1.488, 6.183, 18.618], [7.566, 0.134, 19.117], [7.319, 6.586, 18.993], [2.826, 7.878, 23.941], [5.837, 8.642, 17.954], [1.038, 4.528, 22.502], [5.3, 2.782, 22.655], [7.76, 1.116, 23.833], [0.368, 6.525, 22.485], [5.019, 2.557, 20.478], [2.252, 1.332, 20.164], [6.475, 1.79, 19.345], [2.586, 4.531, 23.804], [3.387, 9.833, 24.39], [8.846, 3.96, 21.966], [7.193, 6.957, 21.585], [10.468, 2.726, 22.762], [3.33, 2.765, 19.15], [6.005, 8.264, 23.486], [6.854, 6.103, 24.182], [3.792, 4.436, 22.159], [6.32, 4.501, 22.278], [4.782, 6.797, 16.677], [8.72, 9.637, 23.795], [1.132, 8.473, 23.032], [0.884, 0.875, 18.463], [8.411, 8.553, 17.219], [8.411, 0.06, 17.349], [8.518, 3.558, 17.415], [7.981, 7.737, 23.356], [10.476, 10.041, 17.224], [9.129, 2.785, 24.314], [9.944, 0.882, 14.562], [1.455, 2.861, 24.367], [1.556, 6.287, 24.246], [1.11, 0.87, 22.826], [3.782, 7.757, 19.245], [5.812, 7.937, 19.85], [7.492, 3.584, 19.318], [2.241, 4.783, 15.794], [10.217, 9.966, 22.233], [3.86, 7.906, 22.283], [7.201, 1.883, 17.13], [4.005, 4.986, 16.378], [6.144, 0.172, 24.572], [6.988, 7.153, 16.933], [2.542, 9.859, 18.507], [0.505, 10.04, 20.308], [9.938, 5.684, 20.417], [3.791, 8.58, 17.303], [7.906, 5.299, 20.474], [10.064, 6.736, 15.981], [7.892, 4.429, 23.68], [7.342, 5.08, 12.168], [6.423, 1.054, 22.268], [1.88, 6.685, 21.177], [9.587, 1.719, 18.08], [6.654, 2.868, 24.163], [9.284, 6.162, 23.692], [3.81, 1.056, 22.319], [4.011, 6.144, 24.204], [5.367, 1.387, 16.153], [2.685, 1.252, 23.965], [3.916, 4.576, 18.378], [3.222, 10.382, 12.587], [5.112, 6.154, 20.584], [3.96, 10.343, 16.169], [0.572, 7.516, 11.746], [0.123, 9.119, 13.097], [7.52, 2.953, 11.485], [6.707, 10.413, 15.478], [2.454, 3.173, 12.894], [4.097, 2.052, 12.226], [4.862, 1.656, 18.109], [2.127, 2.152, 17.693], [7.431, 5.135, 16.618], [3.196, 5.652, 12.274], [6.439, 4.544, 14.254], [4.616, 5.437, 14.167], [1.902, 10.325, 14.688], [9.1, 1.723, 10.805], [5.254, 3.415, 15.76], [0.25, 7.848, 17.471], [5.665, 3.161, 12.9], [2.715, 9.818, 20.552], [0.44, 5.134, 14.882]]}, "structure_after_r2SCAN": {"cell_angstrom": [10.5, 10.5, 30.0], "elements": "O O O Si O O O Si Si Si O O O O Si O O O O O O O O O O Si Si O O O Si Si O Si O O Si O O O Si Si Si O Si O O Si O O O O O O O O Si O Si O O Si Si O Si O Si Si O Si O O O Hf O O Hf O O Hf O O O Hf O O Hf Hf Hf O O Hf Hf O O O Hf Hf O O O O O O O Hf O Hf Hf Hf O O O O O O O Hf O O Hf O O Hf O Hf O O O Hf Hf O Hf O O O O O O O O Hf Hf O O O O Dy O Dy O O Po O O O Dy Po O O O O Po O Po Dy", "tags": "1001110110101101100000101001101011100010000010100111001000101100001101112212211111121222211122112122221221111212122211112211211111112121122221211111111111111111111111", "positions_angstrom": [[4.184, 1.418, 14.157], [8.244, 7.063, 5.428], [1.873, 1.411, 7.247], [6.152, 9.325, 14.31], [4.501, 9.149, 14.311], [2.159, 6.192, 10.41], [1.326, 9.439, 7.516], [7.62, 6.406, 11.133], [9.997, 2.668, 9.885], [7.905, 9.722, 8.723], [7.78, 2.528, 13.593], [9.821, 8.393, 6.706], [0.951, 1.123, 12.372], [1.476, 4.33, 19.731], [4.308, 3.884, 6.636], [6.54, 9.756, 12.762], [5.954, 2.777, 10.05], [9.495, 9.501, 9.053], [7.973, 9.884, 5.512], [5.726, 4.216, 5.913], [7.394, 2.097, 5.78], [3.8, 10.243, 7.741], [1.94, 8.0, 16.148], [7.485, 3.846, 7.829], [7.336, 5.798, 9.617], [7.238, 3.66, 6.216], [0.405, 1.994, 6.996], [10.289, 3.326, 13.181], [9.041, 7.065, 11.186], [1.698, 5.361, 7.983], [6.286, 9.07, 11.303], [2.68, 9.256, 8.364], [3.802, 3.954, 10.811], [3.306, 9.254, 11.366], [0.883, 3.062, 10.663], [7.784, 0.582, 7.842], [1.443, 4.853, 6.452], [3.001, 4.612, 5.942], [9.871, 4.617, 17.967], [8.394, 4.509, 5.438], [8.338, 4.94, 8.687], [3.43, 1.327, 7.636], [1.965, 6.646, 8.922], [0.536, 7.417, 8.979], [0.499, 10.572, 13.553], [4.382, 4.26, 8.24], [9.206, 4.123, 9.79], [0.031, 8.687, 8.109], [7.431, 8.528, 7.684], [2.389, 9.548, 9.994], [4.798, 9.357, 10.768], [6.422, 7.469, 11.413], [0.649, 3.451, 6.359], [0.347, 5.81, 5.649], [7.189, 9.744, 10.146], [4.195, 2.248, 6.549], [9.213, 5.822, 5.964], [9.158, 5.789, 7.591], [9.258, 2.437, 14.177], [9.852, 1.128, 6.116], [2.887, 7.913, 12.098], [0.306, 5.317, 19.077], [8.248, 0.815, 6.288], [3.086, 7.684, 8.303], [8.273, 8.459, 6.269], [10.147, 2.132, 8.392], [0.979, 2.707, 12.237], [4.546, 3.306, 9.52], [3.798, 1.894, 9.109], [3.4, 10.42, 14.298], [1.054, 5.942, 12.943], [9.325, 3.4, 15.482], [8.892, 1.67, 21.974], [4.969, 10.507, 22.675], [6.785, 7.929, 14.769], [3.695, 3.364, 23.872], [5.168, 6.827, 22.362], [4.854, 10.086, 20.39], [9.225, 8.555, 21.605], [2.982, 6.102, 19.844], [1.294, 6.39, 18.351], [7.263, 0.189, 19.087], [7.004, 6.811, 18.714], [2.588, 8.39, 23.618], [5.66, 8.922, 17.607], [0.8, 5.04, 22.179], [5.062, 3.294, 22.332], [7.522, 1.627, 23.51], [0.131, 7.036, 22.162], [4.806, 3.039, 20.224], [2.234, 1.331, 19.78], [6.209, 1.952, 19.308], [2.348, 5.043, 23.481], [3.149, 10.344, 24.067], [8.608, 4.434, 21.672], [6.959, 7.456, 21.241], [10.23, 3.238, 22.439], [3.049, 2.942, 18.937], [5.768, 8.775, 23.164], [6.617, 6.615, 23.859], [3.554, 4.947, 21.836], [6.083, 5.013, 21.955], [4.658, 6.943, 16.514], [8.482, 10.148, 23.472], [0.894, 8.985, 22.709], [0.685, 0.987, 18.213], [8.241, 8.634, 17.129], [8.139, 0.116, 17.298], [8.352, 3.592, 17.318], [7.743, 8.249, 23.033], [10.191, 10.22, 16.94], [8.891, 3.297, 23.992], [9.833, 0.943, 14.36], [1.217, 3.373, 24.044], [1.319, 6.798, 23.923], [0.872, 1.381, 22.504], [3.61, 8.063, 18.961], [5.673, 8.378, 19.528], [7.296, 3.788, 19.159], [2.183, 4.942, 15.5], [9.98, 10.477, 21.91], [3.622, 8.417, 21.96], [6.976, 1.964, 17.096], [3.895, 5.136, 16.217], [5.906, 0.684, 24.25], [6.823, 7.272, 16.7], [2.112, 9.828, 18.143], [0.163, 10.44, 20.01], [9.667, 6.048, 20.049], [3.588, 8.721, 16.976], [7.605, 5.615, 20.202], [9.858, 6.876, 15.737], [7.654, 4.941, 23.357], [7.439, 5.176, 12.192], [6.185, 1.566, 21.945], [1.667, 7.214, 20.794], [9.328, 1.844, 17.973], [6.416, 3.38, 23.84], [9.047, 6.673, 23.369], [3.572, 1.568, 21.996], [3.773, 6.655, 23.881], [5.192, 1.524, 16.081], [2.448, 1.763, 23.643], [3.663, 4.82, 18.214], [3.25, 10.423, 12.507], [4.892, 6.605, 20.305], [3.743, 10.572, 16.062], [0.524, 7.569, 11.64], [0.053, 9.203, 12.932], [7.502, 3.076, 11.442], [6.566, 10.545, 15.382], [2.403, 3.271, 12.848], [4.052, 2.174, 12.152], [4.631, 1.816, 18.018], [1.843, 2.406, 17.466], [7.223, 5.229, 16.377], [3.085, 5.674, 12.325], [6.384, 4.628, 14.221], [4.626, 5.602, 14.092], [1.789, 10.434, 14.544], [9.08, 1.779, 10.812], [5.112, 3.521, 15.658], [0.146, 8.039, 17.138], [5.542, 3.334, 12.776], [2.516, 9.754, 20.186], [0.276, 5.203, 14.787]]}, "notes_on_the_results": {"known_limit": "Where our DFT code holds a lanthanide's 4f shell in the core, it uses pslibrary's PAW files with an added f projector. That projector was set by agreement with VASP, so a repeat in VASP isn't wholly independent. "}, "run_times": ["melt and quench of 2 cells with the learned potential PET-MAD, 64 runs (166 atoms): 2,064 to 7,037 s each on 4 vCPUs (AMD EPYC, Intel Xeon).", "r²SCAN relaxation in our DFT code, 128 runs (166 atoms): 518 to 2,985 s each on 16 vCPUs (AMD EPYC, Intel Xeon).", "HSE06 single point in our DFT code, 4 runs (166 atoms): 875 to 1,582 s each on 16 vCPUs (AMD EPYC, Intel Xeon)."]}